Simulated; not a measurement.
{"formula": "Fe5Pt6Zn", "space_group": "C2/m", "property": "Bader charges", "method": {"name": "r²SCAN, with Bader's analysis of the density", "program": "our DFT code", "known_error": "In our tests on over 100 crystals, our DFT code's and VASP's mean charges of an element differed by 0.01 e in the median, and by about 0.3 e at most, in perchlorates, where our DFT code's match a calculation with all the electrons."}, "notes": ["Sites are numbered by element in the order of the structure's list, and are given only where an element's atoms differ by 0.05 e or more.", "A Bader charge is not an oxidation state: in a salt it's usually smaller, and in an alloy it also counts how the atoms share the space.", "Our own script averages the atoms' charges, and gives any maximum of the density on a bond between two like atoms of a non-metal or metalloid to those atoms.", "Electrons between the atoms, as in an electride, count as an atom's unless the density has a maximum there.", "The values leave out spin–orbit coupling.", "The remaining notes are on the crystal's structure and ground state.", "r²SCAN puts the magnetic metals Cr, Fe and Co too low in energy beside many of their compounds, so one that has been made can seem unstable, most of all where that element is among its competing phases.", "r²SCAN can give a metal moments that are too large, or that the real one lacks, and can choose the wrong order."], "values": {"mean_charges_e": {"Fe": 0.8, "Pt": -0.77, "Zn": 0.61}, "charges_of_unlike_sites_e": {"Fe1": 0.88, "Fe2": 0.76, "Fe3": 0.79}, "mean_basin_volumes_Å3": {"Fe": 10.0, "Pt": 17.9, "Zn": 10.1}}, "structure": {"cell": {"a": 13.252, "b": 5.553, "c": 4.573, "beta": 93.72}, "sites": [["Fe", "2a", 0, 0, 0], ["Fe", "4i", 0.1718, 0, 0.652], ["Fe", "4i", 0.3261, 0, 0.3516], ["Pt", "4h", 0, 0.2485, 0.5], ["Pt", "8j", 0.1642, 0.2493, 0.152], ["Zn", "2b", 0, 0.5, 0]], "relaxed_in": "r²SCAN", "starting_structure": "a calculated one from the Alexandria database"}, "ground_state": {"method": "r²SCAN", "program": "our DFT code", "energy_above_hull_meV_per_atom": 12, "magnetic_order": "ferromagnetic"}, "run_times": {"this_property": ["Our DFT code, r²SCAN single point with Bader charges (12 atoms, 576 k-points, spin-polarised): 84 s on 16 vCPUs (AMD EPYC)."]}}